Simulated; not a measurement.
{"formula": "Li4NpO5", "space_group": "I4/m", "property": "lattice thermal conductivity", "of": {"temperature_K": 600}, "method": {"name": "the phonons' Boltzmann equation with three-phonon, four-phonon and isotope scattering but none by spins, and wave-like tunnelling between branches, on forces from r²SCAN", "program": "The DFT code, phono3py 4.13 and FourPhonon 1.3, with our own scripts for the force constants", "known_error": "In our tests near 300 K, some in PBEsol, crystals that were too anharmonic for this method or had imaginary modes came out at 0.3 to 4 times the measured value."}, "notes": ["The crystal is taken as perfectly ordered, and any mixing of its elements on one kind of site, as in a solid solution, would usually lower the conductivity, and greatly if their masses differ widely.", "An element's sites are numbered in the order in which the structure lists them.", "Np is taken as one isotope, and the defects that radioactive decay leaves in a real crystal, which lower its conductivity, are left out.", "Wavevectors q are in the reciprocal axes of the conventional cell.", "The vibrations are calculated without spin–orbit coupling, which can shift them with such heavy atoms.", "We haven't tested the vibrations of any compound of Np, Pu, Am or Cm against measurement.", "The remaining notes are on the crystal's structure and ground state.", "A partly filled 5f shell has several states in r²SCAN, and a calculation can end in one that is up to 0.1 eV per atom above the lowest, with another gap and another ranking of the magnetic orders.", "The ground state's moments on neptunium are the spins alone, without the orbital moments that spin–orbit coupling brings. The real moments on neptunium, and their order, may be quite different, or they may vanish.", "r²SCAN puts the filled 5f levels of neptunium too high and the empty ones too low, so the real gap may be much wider than r²SCAN's, as it was by 1.5 to 2 eV in our tests of three dioxides.", "With spin–orbit coupling a gap in r²SCAN is usually too narrow, so it needn't be nearer the real one than the gap without.", "r²SCAN can choose the wrong magnetic order, or give one to a crystal that really has none."], "caution": "Some of these results are doubtful; see the notes after them.", "values": {"conductivity_W_per_m_K": null}, "structure": {"cell": {"a": 6.654, "c": 4.416}, "sites": [["Li", "8h", 0.1886, 0.4153, 0], ["Np", "2a", 0, 0, 0], ["O", "2b", 0, 0, 0.5], ["O", "8h", 0.0871, 0.7132, 0]], "relaxed_in": "r²SCAN", "starting_structure": "a calculated one from the Materials Project"}, "ground_state": {"method": "r²SCAN", "program": "dft", "energy_above_hull_meV_per_atom": 0, "magnetic_order": "antiferromagnetic"}, "notes_on_the_results": {"notes": ["The conductivity isn't settled, since at 600 K the calculated widths of its phonons are on average 25.8% of their frequencies, counting none as over 100%, and we trust this perturbation theory only up to 8%. Without four-phonon scattering, whose calculated rates are unsure once they are so high, the mean width would be 6.6%. The fitted force constants give no imaginary phonon.", "The solution itself came to 2.17 W/(m K), as a mean over directions. That and the figures below may be far off, and count as no values. In our tests, crystals that were too anharmonic mostly came out at 0.4 to 0.9 times their measured conductivities, but CuI at 4 times. The force constants were fitted to the forces in 32 randomly displaced supercells, with Born charges found by perturbation theory with PBEsol+U, on the crystal as relaxed in that, with a U of 4 eV on Np.", "By direction, the solution came to 2.18 W/(m K) in the plane of a and b, and 2.15 along c.", "The forces are those of the antiferromagnetic state that was calculated, at 0 K. Its spins then have less symmetry than the crystal, so the fit averages the force constants over their domains, and misses the harmonic forces by 0.3%. Heat that the spins carry is left out, and so is their scattering of phonons. That scattering would lower the lattice's part, above all where the spins are disordered. In our test at 300 K, MnF₂, MnO and MnTe, and NiO and Fe₂O₃ with a U, came out at 0.7 to 1.4 times their measured conductivities, but Cr₂O₃ at 3.4 times.", "The heat capacity is 3.97 MJ/(m³ K). In displacements as large as classical thermal motion's, the cubic forces are 21% of the harmonic ones. The strongest bonds set that figure, which says little of a loosely held atom. Over all the modes, most of which carry little heat, the phonons' widths are on average 25.8% of their frequencies, and would be 6.6% without four-phonon scattering. Four-phonon collisions make 18% of the scattering of those that carry the heat.", "Half of the heat is carried by phonons below 60 cm⁻¹, and nine tenths below 554, in a spectrum that reaches 750. Half is carried by free paths of over 8.7 nm, in modes that hold 0.44% of the heat capacity. Half is carried by phonons that are faster than 3.2 km/s, and half by those that live longer than 2.6 ps. These medians follow whichever modes still carry the heat, so more scattering can raise them.", "By frequency, in steps of 100 cm⁻¹ from zero, the shares of the heat are 73, 7, 1, 5, 1, 7 and 6%, with 1% above 700. By branch, counted from the lowest at each wavevector, the first 6 carry 20, 41, 19, 0, 0 and 0%, and the other 24 together 20%.", "These are the 8 modes with the largest shares of the heat on this mesh of 882 wavevectors, each with its number of equivalent wavevectors, its frequency, speed and lifetime, and their joint share: branch 2 at q = (1/7, 0, 0), ×4, 24 cm⁻¹, 3.3 km/s, 45 ps, 10.8%; branch 2 at q = (1/7, 1/7, 0), ×4, 34 cm⁻¹, 3.2 km/s, 25 ps, 5.0%; branch 1 at q = (1/7, 0, 0), ×4, 21 cm⁻¹, 3.8 km/s, 13 ps, 4.2%; branch 1 at q = (0, 0, 1/9), ×2, 29 cm⁻¹, 3.3 km/s, 21 ps, 3.4%; branch 2 at q = (0, 0, 1/9), ×2, 29 cm⁻¹, 3.3 km/s, 21 ps, 3.4%; branch 3 at q = (1/7, 0, 1/9), ×8, 61 cm⁻¹, 5.2 km/s, 2.8 ps, 3.2%; branch 2 at q = (1/7, 0, 1/9), ×8, 37 cm⁻¹, 3.3 km/s, 5.7 ps, 2.7%; branch 2 at q = (2/7, 0, 0), ×4, 47 cm⁻¹, 3.1 km/s, 14 ps, 2.1%. The modes nearest Γ also stand for the longer waves that the mesh misses, so their shares, and those of the lowest frequencies, depend on the mesh. The four-phonon rates are sampled at random, so the lifetime and share of a mode that is scattered mostly that way can be far off.", "It would be 22% higher without four-phonon scattering, the same with one isotope of each element, and the same by relaxation times. Tunnelling between modes gives 32% of it, or 0.69 W/(m K), which is left out of the shares of the heat above. Our own correction for the longest sound waves, which phono3py's mesh samples poorly, gives 11% of the conductivity. In grains of 100 nm, whose walls scatter every phonon, it is 1.87 W/(m K), or 86% as much. That includes 0.69 W/(m K) of tunnelling, which was calculated again with the walls' scattering added to the modes' widths. Of the heat in those grains, tunnelling aside, half is carried below 72 cm⁻¹ and nine tenths below 575, and the lowest three branches carry 74%. With tunnelling, the conductivity within such a grain is 1.84 W/(m K) along a, 1.84 along b and 1.93 along c. Tunnelling isn't calculated again for the mean values without four-phonon scattering and with one isotope of each element, but is held at 0.69 W/(m K).", "By the fitted force constants, the lowest optical mode at Γ is 191 cm⁻¹, moving the atoms mostly perpendicular to c, with 60% of its kinetic energy on O (60% on O2) and 40% on Li; and the lowest mode of the waves that double the cell, at q = (1/2, 1/2, 0), is 78 cm⁻¹, moving the atoms mostly perpendicular to c, with 75% of its kinetic energy on Np and 20% on O (14% on O2). A mode can be low because its atoms are heavy, so these shares needn't show which atom is held most loosely.", "At 600 K its phonons are strongly damped. Heat then also shifts their frequencies, which is left out, and can change the value by a third or more.", "A separate calculation of its harmonic spectrum, by frozen waves, found no imaginary mode at its own wavevectors."]}, "run_times": {"this_property": ["Drawing of randomly displaced supercells: 3 s on 4 vCPUs (AMD EPYC).", "r²SCAN single point, 36 runs (spin-polarised): from 86 s (200 atoms, 1 k-point) to 13 min (200 atoms, 2×2×2 k-mesh) on 16 vCPUs, summing to 1.8 h.", "PBEsol+U single point, 2 runs (40 atoms, 3×3×3 k-mesh, spin-polarised): 15 to 16 s each on 4 vCPUs (AMD EPYC).", "PBEsol+U single point (40 atoms, 96 k-points, spin-polarised): 15 s on 16 vCPUs (AMD EPYC).", "PBEsol+U search for the lowest filling of the orbitals (40 atoms, 2×2×2 k-mesh, spin-polarised, light settings): 13 s on 4 vCPUs (AMD EPYC).", "PBEsol+U relaxation (40 atoms, 3×3×3 k-mesh, spin-polarised, 7 steps): 36 s on 16 vCPUs (AMD EPYC).", "PBEsol+U single point with band energies, 2 runs (40 atoms, 96 k-points, spin-polarised): 32 s (bands at 9 k-points) and 45 s (bands at 43 k-points) on 16 vCPUs (AMD EPYC).", "PBEsol+U DFPT permittivity and Born charges with their ground state (40 atoms, 45 k-points, spin-polarised): 9.1 min on 16 vCPUs (AMD EPYC).", "phono3py and FourPhonon, phonon Boltzmann transport with three-phonon scattering and randomly sampled four-phonon processes, after a fit of force constants to given forces (10 atoms, 882 three-phonon q-points): 2.7 min on 16 vCPUs (Intel Xeon).", "Together these used 33 vCPU-hours."]}}